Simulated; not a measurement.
{"formula": "SrSbS2F", "space_group": "P-1", "property": "Mössbauer parameters", "of": {"nucleus": "121Sb"}, "method": {"name": "r²SCAN+rVV10", "program": "dft", "known_error": "In our tests its isomer shifts missed 16 measured ones by 0.5 mm/s on average, and its quadrupole couplings missed 83 measured ones of various elements, three of them Sb's, by 10% in the median."}, "notes": ["The parameters are for atoms at rest. Velocities are for the γ ray of 37.13 keV. The coupling is eQVzz, for the ground level's tabulated quadrupole moment Q of −543 mb (Stone, IAEA, INDC(NDS)-0833, 2021). A site's number counts its element's sites in the structure's order.", "The isomer shift is against InSb, from the density at the nucleus by a straight line that is fitted to the measured shifts of 16 sites. In our tests that line put InSb itself at +0.47 mm/s, and not at zero. How well it ranks similar crystals hasn't been tested.", "Spin–orbit coupling is left out, which can move the gradients at and beside Sb. In our tests it moved some heavy elements' by next to nothing, and Bi's in Bi₂Se₃ by over half.", "The remaining notes are on the crystal's structure and ground state.", "The gap in r²SCAN+rVV10 is typically 20 to 30% too narrow, by our tests."], "values": {"sites": {"Sb1": {"isomer_shift_mm_per_s": -3.95, "quadrupole_coupling_mm_per_s": 13.12, "Vzz_1e21_V_per_m2": -29.9, "asymmetry": 0.35, "Vzz_axis": "at 36° to its shortest bond (to S)"}, "Sb2": {"isomer_shift_mm_per_s": -4.11, "quadrupole_coupling_mm_per_s": 13.12, "Vzz_1e21_V_per_m2": -29.9, "asymmetry": 0.37, "Vzz_axis": "at 34° to its shortest bond (to S)"}}, "mean_isomer_shift_mm_per_s": -4.03}, "structure": {"cell": {"a": 5.785, "b": 5.857, "c": 13.34, "alpha": 85.58, "beta": 86.12, "gamma": 89.84}, "sites": [["Sr", "2i", 0.2318, 0.4792, 0.106], ["Sr", "2i", 0.2682, 0.0162, 0.8939], ["Sb", "2i", 0.2295, 0.9635, 0.3688], ["Sb", "2i", 0.2735, 0.5975, 0.6318], ["S", "2i", 0.1599, 0.3813, 0.3772], ["S", "2i", 0.2186, 0.9615, 0.1909], ["S", "2i", 0.2809, 0.5278, 0.8093], ["S", "2i", 0.335, 0.0203, 0.6291], ["F", "2i", 0.0001, 0.2489, 0.9993], ["F", "2i", 0.5, 0.2516, 0.9992]], "relaxed_in": "r²SCAN+rVV10", "starting_structure": "a calculated one from the Open Quantum Materials Database"}, "ground_state": {"method": "r²SCAN+rVV10", "program": "dft", "energy_above_hull_meV_per_atom": 0, "magnetic_order": "none"}, "notes_on_the_results": {"notes": ["By Löwdin's projections, Sb1's valence shell holds 1.77 s and 2.47 p electrons, of which the p orbital along the axis of Vzz holds 1.01 electrons, and the two across it 0.73 each on average; Sb2's valence shell holds 1.78 s and 2.45 p electrons, of which the p orbital along the axis of Vzz holds 0.99 electrons, and the two across it 0.73 each on average. These counts move charge from anions to cations, so they compare only between sites with like neighbours, and to about 0.03 electron. In our tests such counts followed large changes of a gradient, but not always those of about 10%. In a few test crystals an s electron was worth about −19 mm/s of shift, and a p electron +1."]}, "run_times": {"this_property": ["r²SCAN+rVV10 single point with electric field gradients (20 atoms, 100 k-points): 14 s on 16 vCPUs (AMD EPYC).", "r²SCAN+rVV10 single point (20 atoms, 100 k-points): 24 s on 16 vCPUs (AMD EPYC).", "Together these used 10 vCPU-minutes."]}}